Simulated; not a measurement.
{"formula": "MgGaO(BO3)", "space_group": "Pnma", "property": "dielectric response", "method": {"name": "r²SCAN perturbation theory, at 0 K", "program": "dft", "known_error": "In our tests against measurements, in r²SCAN, electronic permittivities of main-group and closed-shell compounds were typically 4% too high (65 crystals), and static ones under 20 were 4% off (85, mostly measured at room temperature)."}, "notes": ["The indices and the reflectance, at normal incidence, hold well below the gap and above the vibrations, and the polarisability is by Clausius and Mossotti's relation. A single permittivity is a mean over directions, and the single index and the reflectance follow from the mean electronic permittivity. The principal indices are listed lowest first, and the birefringence is their spread.", "Tensors have x along a and y in the plane of a and b, and a Born tensor is that of the atom at its site's listed position, with a row for each direction of the field. An element's sites are numbered in the structure's order.", "The listed frequencies are harmonic, at Γ and transverse, with each degenerate set given once. Stability away from Γ wasn't calculated.", "The remaining notes are on the crystal's structure and ground state.", "The gap in r²SCAN is typically 20 to 30% too narrow, by our tests."], "values": {"static_permittivity": 9.57, "electronic_permittivity": 3.15, "ionic_permittivity": 6.42, "refractive_index": 1.78, "principal_refractive_indices": [1.753, 1.781, 1.791], "birefringence": 0.038, "reflectance_below_the_gap": 0.078, "electronic_polarisability_Å3_per_formula_unit": 6.55, "static_permittivity_tensor": [[8.58, 0, 0], [0, 10.8, 0], [0, 0, 9.38]], "electronic_permittivity_tensor": [[3.21, 0, 0], [0, 3.07, 0], [0, 0, 3.17]], "born_charges_e": [{"site": "Mg", "mean": 2.16, "tensor": [[2.32, 0, -0.06], [0, 2.05, 0], [-0.19, 0, 2.11]]}, {"site": "Ga", "mean": 3.12, "tensor": [[3.0, 0, 0.23], [0, 3.43, 0], [0.08, 0, 2.94]]}, {"site": "B", "mean": 2.13, "tensor": [[2.69, 0, 0.48], [0, 0.76, 0], [0.01, 0, 2.94]]}, {"site": "O1", "mean": -1.91, "tensor": [[-1.8, 0, -0.18], [0, -2.12, 0], [0.01, 0, -1.82]]}, {"site": "O2", "mean": -1.73, "tensor": [[-2.46, 0, -0.15], [0, -1.28, 0], [-0.03, 0, -1.46]]}, {"site": "O3", "mean": -1.95, "tensor": [[-2.0, 0, -0.73], [0, -1.56, 0], [-0.62, 0, -2.28]]}, {"site": "O4", "mean": -1.82, "tensor": [[-1.75, 0, 0.08], [0, -1.27, 0], [0.22, 0, -2.44]]}], "infrared_active_frequencies_cm-1": [144, 145, 157, 190, 216, 231, 259, 295, 297, 313, 348, 358, 391, 399, 409, 428, 441, 509, 513, 542, 584, 633, 639, 663, 674, 723, 943, 959, 1147, 1264, 1396, 1462], "permittivity_that_each_adds": [0.79, 0.01, 0.1, 0.85, 0.21, 0.69, 0.02, 0.03, 0.0, 0.2, 0.08, 0.32, 0.65, 0.28, 0.48, 0.79, 0.0, 0.26, 0.06, 0.02, 0.02, 0.0, 0.0, 0.0, 0.0, 0.12, 0.02, 0.0, 0.24, 0.0, 0.14, 0.0], "other_optical_frequencies_cm-1": [92, 122, 122, 141, 146, 167, 172, 176, 182, 202, 207, 213, 223, 266, 266, 266, 282, 295, 297, 330, 351, 357, 378, 385, 405, 429, 441, 441, 448, 448, 465, 473, 508, 509, 617, 633, 646, 650, 665, 666, 722, 724, 724, 955, 968, 1142, 1287, 1432, 1459], "highest_polar_longitudinal_frequency_cm-1": 1499}, "structure": {"cell": {"a": 9.219, "b": 3.061, "c": 9.305}, "sites": [["Mg", "4c", 0.1035, 0.25, 0.1851], ["Ga", "4c", 0.1155, 0.25, 0.5677], ["B", "4c", 0.1657, 0.25, 0.8703], ["O", "4c", 0.008, 0.25, 0.3849], ["O", "4c", 0.0214, 0.25, 0.8706], ["O", "4c", 0.244, 0.25, -0.0002], ["O", "4c", 0.2419, 0.25, 0.7401]], "relaxed_in": "r²SCAN", "starting_structure": "a calculated one from the Materials Project"}, "ground_state": {"method": "r²SCAN", "program": "dft", "energy_above_hull_meV_per_atom": 0, "magnetic_order": "none"}, "notes_on_the_results": {"notes": ["Of the 6.42 that the ions add to the mean permittivity, 0.85 comes from the vibration at 190 cm⁻¹ (kinetic energy 76% O and 22% Mg), 0.79 from that at 428 cm⁻¹ (75% O and 15% Mg) and 0.79 from that at 144 cm⁻¹ (46% Ga, 31% O and 16% Mg). The polar vibrations' mean frequency, weighted by what each adds and taken over inverse squares, is 248 cm⁻¹.", "The lowest optical vibration's kinetic energy is 82% Ga and 18% O, and the highest one's 68% B and 32% O.", "The structure's symmetry forbids piezoelectricity."]}, "run_times": {"this_property": ["r²SCAN DFPT Γ-point phonons, permittivity and Born charges with their ground state (28 atoms, 32 k-points, further k-points of its own for the field's response): 2.4 min on 4 vCPUs (Intel Xeon 6975P-C)."]}}